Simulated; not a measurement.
{"formula": "FePd5", "space_group": "Cmmm", "property": "magnetic moments under pressure", "method": {"name": "r²SCAN, from cells of slightly less and more volume with the shape and atoms relaxed, at 0 K", "program": "dft", "known_error": "In our tests of r²SCAN on three strongly magnetic metals, the net moment's fall with pressure was within 12% of the measured one in two of them, but three times too small in YFe₂, and in 29 crystals whose d ln m/d ln V was 1 or more, another meta-GGA found no magnetic order in half, and typically differed by a factor of two in the rest."}, "notes": ["The remaining notes are on the crystal's structure and ground state.", "r²SCAN can give a metal moments that are too large, or that the real one lacks, and can choose the wrong order."], "values": {"log_moment_slope_with_log_volume": 0.08, "hydrostatic_bulk_modulus_GPa": 185}, "structure": {"cell": {"a": 3.876, "b": 11.509, "c": 3.921}, "sites": [["Fe", "2a", 0, 0, 0], ["Pd", "2c", 0.5, 0, 0.5], ["Pd", "4i", 0, 0.3386, 0], ["Pd", "4j", 0, 0.1636, 0.5]], "relaxed_in": "r²SCAN", "starting_structure": "a calculated one from the Alexandria database"}, "ground_state": {"method": "r²SCAN", "program": "dft", "energy_above_hull_meV_per_atom": 0, "magnetic_order": "ferromagnetic"}, "notes_on_the_results": {"notes": ["With 2% less and more volume (steps of 0.02 in ln V), and the shape and atoms relaxed, in the same magnetic order, the pressure changes by +3.89 and −3.50 GPa, which is a bulk modulus of 185 GPa. Each 1% of volume changes a by 0.32%, b by 0.32% and c by 0.36%.", "The integral of the spin density's size, which is 0.96 μB per atom, changes by −0.18% when squeezed and by +0.16% when stretched, so d ln m/d ln V is 0.08. The net moment changes by −0.004 and +0.003 μB per formula unit."]}, "run_times": {"this_property": ["r²SCAN relaxation in a fixed cell, 6 runs (6 atoms, 972 k-points, spin-polarised): from 14 s (1 step) to 29 s (3 steps) on 16 vCPUs (AMD EPYC), summing to 2.0 min."]}}